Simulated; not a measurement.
{"formula": "Pb2(SeO4)F2", "space_group": "C2/c", "property": "infrared spectrum", "method": {"name": "r²SCAN, from the harmonic vibrations at Γ and the Born charges", "program": "dft", "known_error": "In our tests of r²SCAN on 200 measured infrared and Raman lines of 41 crystals, half of the frequencies were within 1.6% and nine in ten within 7%, soft ones worst, but no intensity was compared with a measurement."}, "notes": ["By symmetry, the optical modes are 13Ag + 14Bg, seen in Raman spectra alone; and 12Au + 12Bu, seen in infrared spectra alone.", "Only a few kinds of bond are examined in naming a mode's motion, so it may also stretch others.", "The lines are at their harmonic, transverse frequencies. Stability away from Γ wasn't calculated. Intensities are areas, averaged over directions and for a mole of the formula as it's written. A relative one has the largest as 100, and is null where symmetry forbids the line. Brackets give the direction of the field that is absorbed. Only the main shares of the kinetic energy are given.", "The values leave out spin–orbit coupling.", "The remaining notes are on the crystal's structure and ground state.", "The gap in r²SCAN is typically 20 to 30% too narrow, by our tests.", "With spin–orbit coupling a gap in r²SCAN is usually too narrow, so it needn't be nearer the real one than the gap without."], "structure": {"cell": {"a": 14.172, "b": 4.613, "c": 8.825, "beta": 108.74}, "sites": [["Pb", "8f", 0.1606, 0.0108, 0.0781], ["Se", "4e", 0, 0.4592, 0.25], ["O", "8f", 0.0072, 0.2448, 0.4043], ["O", "8f", 0.1016, 0.3431, 0.7922], ["F", "8f", 0.2472, 0.4508, 0.6198]], "relaxed_in": "r²SCAN", "starting_structure": "a calculated one from the Open Quantum Materials Database"}, "values": {"infrared_active_lines": 24, "strongest_line_cm-1": 791, "its_intensity_km_per_mol": 773, "total_intensity_km_per_mol": 4615, "highest_polar_longitudinal_frequency_cm-1": 900, "lines": [{"frequency_cm-1": 39, "symmetry": "Au (∥ b)", "relative_intensity": 2, "raman_active": false, "kinetic_energy": "Pb 92%"}, {"frequency_cm-1": 40, "symmetry": "Bu (⊥ b)", "relative_intensity": 10, "raman_active": false, "kinetic_energy": "Pb 77%"}, {"frequency_cm-1": 48, "symmetry": "Ag", "relative_intensity": null, "raman_active": true, "kinetic_energy": "Pb 99%"}, {"frequency_cm-1": 50, "symmetry": "Bg", "relative_intensity": null, "raman_active": true, "kinetic_energy": "Pb 81%"}, {"frequency_cm-1": 62, "symmetry": "Bg", "relative_intensity": null, "raman_active": true, "kinetic_energy": "Pb 88%"}, {"frequency_cm-1": 63, "symmetry": "Ag", "relative_intensity": null, "raman_active": true, "kinetic_energy": "Pb 99%"}, {"frequency_cm-1": 78, "symmetry": "Bu (⊥ b)", "relative_intensity": 27, "raman_active": false, "kinetic_energy": "Pb 47%, O 26%, Se 24%"}, {"frequency_cm-1": 81, "symmetry": "Bg", "relative_intensity": null, "raman_active": true, "kinetic_energy": "F 36%, Pb 29%, O 20%"}, {"frequency_cm-1": 82, "symmetry": "Au (∥ b)", "relative_intensity": 25, "raman_active": false, "kinetic_energy": "Pb 35%, O 35%, Se 30%", "motion": "shifts SeO₄ groups"}, {"frequency_cm-1": 86, "symmetry": "Bg", "relative_intensity": null, "raman_active": true, "kinetic_energy": "Se 48%, O 38%", "motion": "shifts SeO₄ groups"}, {"frequency_cm-1": 88, "symmetry": "Bu (⊥ b)", "relative_intensity": 29, "raman_active": false, "kinetic_energy": "O 42%, Se 29%, Pb 24%"}, {"frequency_cm-1": 96, "symmetry": "Ag", "relative_intensity": null, "raman_active": true, "kinetic_energy": "Pb 42%, O 27%, Se 27%"}, {"frequency_cm-1": 103, "symmetry": "Bu (⊥ b)", "relative_intensity": 15, "raman_active": false, "kinetic_energy": "O 71%, F 18%", "motion": "turns SeO₄ groups"}, {"frequency_cm-1": 103, "symmetry": "Bg", "relative_intensity": null, "raman_active": true, "kinetic_energy": "Pb 82%"}, {"frequency_cm-1": 111, "symmetry": "Au (∥ b)", "relative_intensity": 6, "raman_active": false, "kinetic_energy": "Pb 85%"}, {"frequency_cm-1": 120, "symmetry": "Ag", "relative_intensity": null, "raman_active": true, "kinetic_energy": "O 42%, F 34%, Pb 23%"}, {"frequency_cm-1": 126, "symmetry": "Ag", "relative_intensity": null, "raman_active": true, "kinetic_energy": "F 31%, Pb 30%, Se 20%"}, {"frequency_cm-1": 129, "symmetry": "Bg", "relative_intensity": null, "raman_active": true, "kinetic_energy": "O 58%, Se 17%, F 16%"}, {"frequency_cm-1": 133, "symmetry": "Au (∥ b)", "relative_intensity": 9, "raman_active": false, "kinetic_energy": "F 80%"}, {"frequency_cm-1": 147, "symmetry": "Bu (⊥ b)", "relative_intensity": 1, "raman_active": false, "kinetic_energy": "F 59%, O 36%"}, {"frequency_cm-1": 155, "symmetry": "Ag", "relative_intensity": null, "raman_active": true, "kinetic_energy": "F 57%, O 34%"}, {"frequency_cm-1": 168, "symmetry": "Au (∥ b)", "relative_intensity": 10, "raman_active": false, "kinetic_energy": "O 72%, F 24%", "motion": "turns SeO₄ groups"}, {"frequency_cm-1": 168, "symmetry": "Bg", "relative_intensity": null, "raman_active": true, "kinetic_energy": "O 58%, F 31%"}, {"frequency_cm-1": 170, "symmetry": "Bu (⊥ b)", "relative_intensity": 20, "raman_active": false, "kinetic_energy": "O 54%, F 43%"}, {"frequency_cm-1": 188, "symmetry": "Bu (⊥ b)", "relative_intensity": 32, "raman_active": false, "kinetic_energy": "F 72%, O 21%"}, {"frequency_cm-1": 201, "symmetry": "Bg", "relative_intensity": null, "raman_active": true, "kinetic_energy": "O 76%, F 21%", "motion": "turns SeO₄ groups"}, {"frequency_cm-1": 209, "symmetry": "Au (∥ b)", "relative_intensity": 16, "raman_active": false, "kinetic_energy": "F 82%"}, {"frequency_cm-1": 218, "symmetry": "Ag", "relative_intensity": null, "raman_active": true, "kinetic_energy": "F 84%, O 15%"}, {"frequency_cm-1": 226, "symmetry": "Bg", "relative_intensity": null, "raman_active": true, "kinetic_energy": "F 94%"}, {"frequency_cm-1": 234, "symmetry": "Au (∥ b)", "relative_intensity": 13, "raman_active": false, "kinetic_energy": "F 85%"}, {"frequency_cm-1": 247, "symmetry": "Ag", "relative_intensity": null, "raman_active": true, "kinetic_energy": "F 87%"}, {"frequency_cm-1": 261, "symmetry": "Bu (⊥ b)", "relative_intensity": 27, "raman_active": false, "kinetic_energy": "F 82%"}, {"frequency_cm-1": 268, "symmetry": "Bg", "relative_intensity": null, "raman_active": true, "kinetic_energy": "F 85%"}, {"frequency_cm-1": 329, "symmetry": "Au (∥ b)", "relative_intensity": 0, "raman_active": false, "kinetic_energy": "O 98%", "motion": "bends SeO₄ groups"}, {"frequency_cm-1": 348, "symmetry": "Ag", "relative_intensity": null, "raman_active": true, "kinetic_energy": "O 95%", "motion": "bends SeO₄ groups"}, {"frequency_cm-1": 354, "symmetry": "Ag", "relative_intensity": null, "raman_active": true, "kinetic_energy": "O 97%", "motion": "bends SeO₄ groups"}, {"frequency_cm-1": 369, "symmetry": "Au (∥ b)", "relative_intensity": 19, "raman_active": false, "kinetic_energy": "O 72%, Se 27%", "motion": "bends SeO₄ groups"}, {"frequency_cm-1": 378, "symmetry": "Ag", "relative_intensity": null, "raman_active": true, "kinetic_energy": "O 78%, Se 22%", "motion": "bends SeO₄ groups"}, {"frequency_cm-1": 390, "symmetry": "Au (∥ b)", "relative_intensity": 0, "raman_active": false, "kinetic_energy": "O 88%", "motion": "bends SeO₄ groups"}, {"frequency_cm-1": 391, "symmetry": "Bu (⊥ b)", "relative_intensity": 25, "raman_active": false, "kinetic_energy": "O 73%, Se 26%", "motion": "bends SeO₄ groups"}, {"frequency_cm-1": 421, "symmetry": "Bg", "relative_intensity": null, "raman_active": true, "kinetic_energy": "O 80%, Se 19%", "motion": "bends SeO₄ groups"}, {"frequency_cm-1": 428, "symmetry": "Bg", "relative_intensity": null, "raman_active": true, "kinetic_energy": "O 81%, Se 17%", "motion": "bends SeO₄ groups"}, {"frequency_cm-1": 438, "symmetry": "Bu (⊥ b)", "relative_intensity": 21, "raman_active": false, "kinetic_energy": "O 82%", "motion": "bends SeO₄ groups"}, {"frequency_cm-1": 791, "symmetry": "Bu (⊥ b)", "relative_intensity": 100, "raman_active": false, "kinetic_energy": "O 80%, Se 20%", "motion": "stretches Se–O antisymmetrically"}, {"frequency_cm-1": 813, "symmetry": "Ag", "relative_intensity": null, "raman_active": true, "kinetic_energy": "O 88%", "motion": "stretches Se–O"}, {"frequency_cm-1": 818, "symmetry": "Au (∥ b)", "relative_intensity": 73, "raman_active": false, "kinetic_energy": "O 87%", "motion": "stretches Se–O"}, {"frequency_cm-1": 833, "symmetry": "Au (∥ b)", "relative_intensity": 39, "raman_active": false, "kinetic_energy": "O 92%", "motion": "stretches Se–O"}, {"frequency_cm-1": 833, "symmetry": "Bg", "relative_intensity": null, "raman_active": true, "kinetic_energy": "O 77%, Se 22%", "motion": "stretches Se–O antisymmetrically"}, {"frequency_cm-1": 839, "symmetry": "Ag", "relative_intensity": null, "raman_active": true, "kinetic_energy": "O 92%", "motion": "stretches Se–O"}, {"frequency_cm-1": 853, "symmetry": "Bg", "relative_intensity": null, "raman_active": true, "kinetic_energy": "O 77%, Se 23%", "motion": "stretches Se–O antisymmetrically"}, {"frequency_cm-1": 864, "symmetry": "Bu (⊥ b)", "relative_intensity": 77, "raman_active": false, "kinetic_energy": "O 77%, Se 23%", "motion": "stretches Se–O antisymmetrically"}]}, "ground_state": {"method": "r²SCAN", "program": "dft", "energy_above_hull_meV_per_atom": 0, "magnetic_order": "none"}, "notes_on_the_results": {"notes": ["The Born charges, as means over directions and each element's atoms, are 3.45 for Pb, 3.80 for Se, −1.80 for O and −1.74 for F. A line's dipole needn't follow from the mean Born charges, since their principal values run from −2.92 to −0.98 for O and from −2.07 to −1.28 for F."]}, "run_times": {"this_property": ["r²SCAN DFPT Γ-point phonons, permittivity and Born charges with their ground state (18 atoms, 36 k-points, further k-points of its own for the field's response): 34 s on 16 vCPUs (AMD EPYC)."]}}